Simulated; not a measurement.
{"formula": "Rb2Cu2TiS4", "space_group": "P4_2/mcm", "property": "point defect", "of": {"defect": "Mg on Cu's site"}, "method": {"name": "DD-RSH-CAM supercell at one k-point, with the atoms held where r²SCAN left them after a search in PBEsol, and corrected for its size", "program": "Our DFT code for the hybrid's energies, with VASP 6.6.1 for the search and the defect's orbitals, our DFT code for the band gap and the permittivities, and pydefect 0.10.1 for the correction", "known_error": "Seventeen donors' levels were 0.19 eV from measured ones on average, but the six deeper than 0.1 eV were 0.4 off and the worst 1.7. Those checks against measurement, and any on this hybrid's levels in the notes, took its energies from VASP, and weren't repeated with our DFT code's, which are used here."}, "notes": ["Charges from +1 to −1 were calculated, in a supercell of 72 atoms whose images lie 11.2 Å apart. There, at one mean-value k-point, away from Γ, VASP relaxed eleven defect structures with PBEsol, and then, with r²SCAN, the best at each charge that the defect held. A relaxation stops, often at its first step in the second functional, once it is predicted to gain under 4 meV more in the first or 8 meV in the second, and that gain is counted. One that runs out of steps may have up to 50 meV left. The size correction (after Kumagai and Oba) uses a static permittivity of 7.1 to 8.1 by axis.", "Each charge's spin was chosen at a k-point that splits degenerate levels, and in PBEsol unless another came close there, so a higher one may be the true one. Only the nearest neighbours are listed, so longer bonds may be left out.", "The remaining notes are on the crystal's structure and ground state.", "r²SCAN puts Cu's and Ag's filled d levels too high, so such a compound's gap is typically 0.6 to 1.1 eV too narrow, and can close."], "caution": "Some of these results are doubtful; see the notes after them.", "values": {"host_band_gap_eV": 3.59, "stable_charges": [1, 0, -1], "further_charges_may_be_stable": true, "transition_levels": [{"charges": "+1/0", "above_valence_band_eV": 1.97, "below_conduction_band_eV": 1.62}, {"charges": "0/-1", "above_valence_band_eV": 2.5, "below_conduction_band_eV": 1.09}]}, "structure": {"cell": {"a": 5.591, "c": 13.294}, "sites": [["Rb", "4i", 0.2611, 0.2611, 0], ["Cu", "4e", 0, 0.5, 0.25], ["Ti", "2b", 0, 0, 0.25], ["S", "8o", 0.2387, 0.2387, 0.3454]], "relaxed_in": "r²SCAN", "starting_structure": "a measured one from the Crystallography Open Database"}, "ground_state": {"method": "r²SCAN", "program": "our DFT code", "energy_above_hull_meV_per_atom": 0, "magnetic_order": "none"}, "notes_on_the_results": {"notes": ["VASP then ran DD-RSH-CAM on four of the defect's structures and on the perfect cell, with the atoms held. Those are the states that were stable in r²SCAN or might become so, and the hybrid hasn't tested any other charge. The valence-band top is the perfect cell's highest level, moved by r²SCAN's step from its k-point to the true top, and the gap of 3.6 eV is DD-RSH-CAM's by our DFT code. DD-RSH-CAM's share of exact exchange falls from 100% at short range to 20% at long range, which is the inverse of the crystal's electronic permittivity, and is half way between at 0.4 Å. Where a band edge is made of d levels whose shell isn't full, DD-RSH-CAM's gap can be far too wide: by 1 to 3 eV in the monoxides from MnO to NiO (Liu et al., 2020, J. Phys.: Condens. Matter 32, 015502). In our tests it is 0.7 eV too wide in TiO₂, whose shell is empty, and in LiCoO₂, whose cobalt has no moment, it is 6.5 eV where HSE06 gives 4.2. In our tests DD-RSH-CAM gives Cu₂O its measured gap, but makes those of CuCl, CuBr and CuI 0.5 to 0.8 eV too wide. Our DFT code then ran each of VASP's DD-RSH-CAM supercells again, with its own PAW files, starting from VASP's spins, and sought no other spin. The hybrid's energies and forces, the potentials for its size corrections and the perfect cell's levels are all our DFT code's. VASP's runs give only the shapes and heights of the defect's orbitals, which decide whether a state counts, and the atoms' shares of the spin.", "As the Fermi level rises through the gap, the defect's charge goes from +1 to 0, then −1. (+1/0) lies 1.97 eV above the valence-band top and 1.62 eV below the conduction-band bottom. (0/−1) lies 2.50 eV above the valence-band top and 1.09 eV below the conduction-band bottom.", "Counting from the valence-band top, the study from r²SCAN's energies, in HSE06's gap of 2.6 eV, has (+1/0) at 1.65 eV. That puts (+1/0) 0.99 eV below HSE06's conduction-band bottom. That study's energy at a charge of 0 isn't plain r²SCAN's, whose self-interaction tends to spread a carrier. The trapped electron's energy is taken from its orbital, as calculated in the same structure without that carrier.", "At a charge of +1, it has 4 S at 2.42 Å and 2 Ti at 2.92 Å, where Cu had 4 S at 2.35 Å and 2 Ti at 2.80 Å. At a charge of 0, with one unpaired electron and 94% of the atoms' spin on one Ti, it has 4 S at 2.40 to 2.47 Å and 2 Ti at 2.85 to 2.97 Å, where Cu had 4 S at 2.35 Å and 2 Ti at 2.80 Å. At a charge of −1, with two unpaired electrons and 96% of the atoms' spin on two Ti, it has 4 S at 2.44 Å and 2 Ti at 2.89 Å, where Cu had 4 S at 2.35 Å and 2 Ti at 2.80 Å.", "With self-interaction taken out, the study in r²SCAN traps an electron 0.99 eV from the conduction-band bottom, at a charge of 0. Methods can differ by half an eV or more on such a carrier, even on one structure.", "No starting structure put a second electron into the first one's distortion, so a state with two may lie lower than any here, which would deepen its level or add one."]}, "run_times": {"this_property": ["Our DFT code, r²SCAN DFPT permittivity and Born charges with their ground state (18 atoms, 32 k-points, further k-points of its own for the field's response): 22 s on 16 vCPUs (AMD EPYC).", "Our DFT code, RPA@r²SCAN dielectric matrix at one q-point with its ground state (18 atoms, 2 k-points, 1,734 empty bands, 150 eV screening cutoff): 63 s on 16 vCPUs (AMD EPYC).", "Our DFT code, DD-RSH-CAM single point (18 atoms, 32 k-points): 67 s on 16 vCPUs (AMD EPYC).", "Our DFT code, DD-RSH-CAM's screened stand-in single point with band energies (18 atoms, 32 k-points, bands at 1 k-point): 68 s on 16 vCPUs (AMD EPYC).", "Our DFT code, r²SCAN single point (18 atoms, 32 k-points): 9 s on 4 vCPUs (AMD EPYC).", "Our DFT code, HSE06 single point with band energies (18 atoms, 32 k-points, bands at 1 k-point): 68 s on 16 vCPUs (Intel Xeon).", "Our DFT code, r²SCAN single point with band energies (18 atoms, 64 k-points, bands at 4 k-points): 28 s on 4 vCPUs (Intel Xeon).", "Our DFT code, r²SCAN DFPT Γ-point phonons, permittivity and Born charges with their ground state (18 atoms, 32 k-points, further k-points of its own for the field's response): 53 s on 16 vCPUs (Intel Xeon).", "pydefect, finite-size charge corrections, 20 runs: 2 to 4 s each on 4 vCPUs (AMD EPYC), summing to 47 s.", "Our DFT code, DD-RSH-CAM single point of a supercell, 5 runs (72 atoms, 1 k-point): from 9.9 min to 39 min (spin-polarised) on 4 vCPUs (Intel Xeon), summing to 1.7 h.", "Its runs, timed or not, include those on the perfect crystal, and the semilocal search for the defect's structures."]}}